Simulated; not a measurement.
{"formula": "KAl(CO3)(OH)2", "space_group": "Cmcm", "property": "Seebeck coefficient against doping and temperature", "of": {"carriers": "electrons"}, "method": {"name": "Boltzmann equation at a constant relaxation time, on HSE06's bands with spin–orbit coupling, as our own script fitted them to its levels and r²SCAN's", "program": "The DFT code and BoltzTraP2 26.3.1", "known_error": "In our only tests with gaps over 1 eV in r²SCAN, on three oxides and TiCoSb, whose gaps reach 2.2 eV, it fell short of all 14 measured coefficients, typically by a third."}, "notes": ["BoltzTraP2 interpolated the bands from 88 k-points that symmetry leaves distinct, and misses further points near the edges by about 2 meV.", "Each mass is that of one parabolic band with as many electrons and the same conductivity or Seebeck coefficient.", "The values without an axis are for grains of all orientations side by side.", "While one sign of carrier conducts, the coefficient depends on how the relaxation time changes with energy, and not on its length. The second set of values has scattering in proportion to the density of states, which in doped crystals missed measurements by more, nearly always falling short, and sometimes had the wrong sign.", "Doping only moves the Fermi level in the static crystal's bands, which is crude at 10²¹ per cm³. Phonon drag and polarons are left out, and whether the crystal can be so doped or so heated isn't calculated.", "The remaining notes are on the crystal's structure and ground state.", "The gap in r²SCAN is typically 20 to 30% too narrow, by our tests."], "caution": "Some of these results are doubtful; see the notes after them.", "structure": {"cell": {"a": 6.272, "b": 11.956, "c": 5.641}, "sites": [["K", "4c", 0, 0.3419, 0.25], ["Al", "4a", 0, 0, 0], ["H", "8g", 0.2127, 0.5803, 0.25], ["C", "4c", 0, 0.788, 0.25], ["O", "4c", 0, 0.6819, 0.25], ["O", "8f", 0, 0.1584, 0.5505], ["O", "8g", 0.1998, 0.0131, 0.25]], "relaxed_in": "r²SCAN", "starting_structure": "a calculated one from the Materials Project"}, "values": {"net_doping_per_cm3": [1e+18, 1e+19, 1e+20, 1e+21], "seebeck_coefficient_microvolt_per_K": {"300 K": [-428, -235, -81, -35], "600 K": [-521, -325, -149, -59], "900 K": [-585, -388, -205, -84]}, "seebeck_coefficient_with_scattering_by_density_of_states_microvolt_per_K": {"300 K": [-378, -191, -49, 66], "600 K": [-467, -271, -98, 47], "900 K": [-519, -322, -136, 22]}, "seebeck_coefficient_by_axis_microvolt_per_K": {"a": {"300 K": [-426, -233, -76, 18], "600 K": [-509, -312, -129, 11], "900 K": [-556, -358, -168, -13]}, "b": {"300 K": [-429, -236, -83, -37], "600 K": [-526, -331, -157, -57], "900 K": [-593, -396, -213, -80]}, "c": {"300 K": [-430, -237, -84, -48], "600 K": [-526, -330, -156, -80], "900 K": [-598, -401, -219, -107]}}, "conductivity_over_relaxation_time_1e18_per_ohm_m_s": {"300 K": [0.046, 0.46, 4.3, 29], "600 K": [0.044, 0.43, 4.1, 26], "900 K": [0.039, 0.39, 3.7, 23]}, "conductivity_over_relaxation_time_by_axis_1e18_per_ohm_m_s": {"a": {"300 K": [0.04, 0.4, 3.6, 10], "600 K": [0.037, 0.36, 3.3, 9.9], "900 K": [0.03, 0.3, 2.6, 8.9]}, "b": {"300 K": [0.048, 0.47, 4.5, 37], "600 K": [0.046, 0.46, 4.5, 32], "900 K": [0.043, 0.43, 4.1, 27]}, "c": {"300 K": [0.049, 0.49, 4.8, 39], "600 K": [0.048, 0.48, 4.7, 36], "900 K": [0.045, 0.45, 4.3, 32]}}, "fermi_level_above_the_conduction_band_bottom_eV": {"300 K": [-0.06, 0.0, 0.12, 0.42], "600 K": [-0.18, -0.06, 0.1, 0.39], "900 K": [-0.33, -0.15, 0.06, 0.35]}, "conductivity_mass_in_electron_masses": {"300 K": [0.61, 0.62, 0.65, 0.98], "600 K": [0.65, 0.65, 0.68, 1.1], "900 K": [0.72, 0.72, 0.77, 1.2]}, "seebeck_mass_in_electron_masses": {"300 K": [0.6, 0.6, 0.61, 1.2], "600 K": [0.62, 0.62, 0.65, 1.0], "900 K": [0.68, 0.68, 0.72, 0.97]}, "highest_power_factor_over_relaxation_time_1e10_W_per_m_K2_s": {"300 K": 3.5, "600 K": 9.6, "900 K": 18}, "doping_at_that_power_factor_per_cm3": {"300 K": 1e+21, "600 K": 3e+20, "900 K": 4e+20}, "seebeck_coefficient_at_that_power_factor_microvolt_per_K": {"300 K": -35, "600 K": -99, "900 K": -125}, "with_a_coefficient_of_at_least_100_microvolt_per_K": {"highest_power_factor_over_relaxation_time_1e10_W_per_m_K2_s": {"300 K": 3.1, "600 K": 9.6}, "doping_at_that_power_factor_per_cm3": {"300 K": 4e+19, "600 K": 2e+20}, "seebeck_coefficient_at_that_power_factor_microvolt_per_K": {"300 K": -138, "600 K": -101}}, "gap_of_these_bands_eV": 7.22}, "ground_state": {"method": "r²SCAN", "program": "dft", "energy_above_hull_meV_per_atom": 0, "magnetic_order": "none"}, "notes_on_the_results": {"notes": ["The bands are r²SCAN's, corrected by a fit to HSE06's own levels at 38 k-points. Near the edges the fit misses a point that is left out of it by about 3 meV, on average.", "The bands have a gap of 7.22 eV, against a gap of 5.99 eV in r²SCAN with spin–orbit coupling.", "Within 0.3 eV of their bottom, the conduction bands have minima at Γ (one valley).", "The highest power factor is sought among the dopings of 10¹⁷ to 10²¹ per cm³ that give the coefficient the carriers' own sign, and leave the Fermi level within 0.5 eV of the gap. At 300 K it is still rising at one of those limits. At 300 and 600 K its coefficient is under 100 μV/K in size, so the carriers' own conduction of heat would leave a poor thermoelectric."]}, "run_times": {"this_property": ["r²SCAN+SOC single point with band energies, 5 runs (20 atoms, 48 k-points): from 8 s (bands at 4 k-points) to 16 s (bands at 49 k-points) on 16 vCPUs (AMD EPYC), summing to 54 s.", "Gaussian-process model of a hybrid's correction to the bands, 3 runs: 1 s each on 4 vCPUs (Intel Xeon), summing to 3 s.", "HSE06+SOC single point with band energies, 2 runs (20 atoms, 3×3×3 k-mesh, light settings): 61 s (bands at 12 k-points) and 66 s (bands at 18 k-points) on 16 vCPUs (AMD EPYC).", "BoltzTraP2, band interpolation and Boltzmann transport (20 atoms, 12 bands, 88 irreducible k-points): 5 s on 4 vCPUs (Intel Xeon).", "BoltzTraP2, band interpolation and search for valleys (20 atoms, 12 bands, 88 irreducible k-points): 2 s on 4 vCPUs (Intel Xeon).", "Together these used 49 vCPU-minutes."]}}